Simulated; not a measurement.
{"formula": "KTl2AsCl6", "space_group": "R-3", "property": "spin–orbit splittings at the band edges", "method": {"name": "r²SCAN with spin–orbit coupling", "program": "dft", "known_error": "In our tests on 11 semiconductors with no atom heavier than tellurium, r²SCAN's split-off energies were typically 5% under the measured ones (in Carrier and Wei, arXiv:cond-mat/0403409), while its gaps are usually too narrow, and its spin splittings have had only one test against measurement (Sakano et al., arXiv:1205.3005)."}, "notes": ["The bands, and so the gap, were made self-consistent with spin–orbit coupling, with no atom moved.", "The crystal has an inversion, which with time reversal keeps every level twofold, so no band's spins are split.", "Coordinates of k are in the reciprocal axes of the conventional cell.", "The remaining notes are on the crystal's structure and ground state.", "Without spin–orbit coupling, the gap in r²SCAN+rVV10 of a halide of Tl or Pb is typically about 10% too narrow."], "values": {"r²SCAN_gap_without_the_coupling_eV": 3.63, "r²SCAN_gap_with_the_coupling_eV": 3.53, "valence_top_at": "zone-boundary point k = (0, 0, 1.5)", "conduction_bottom_at": "zone-boundary point k = (0.5, 0, 0.5)", "valence_spin_splitting_meV": 0, "valence_spin_splitting_coefficient_α_eV_Å": 0, "conduction_spin_splitting_meV": 0, "conduction_spin_splitting_coefficient_α_eV_Å": 0}, "structure": {"cell": {"a": 7.826, "c": 16.632}, "sites": [["K", "3a", 0, 0, 0], ["Tl", "6c", 0, 0, 0.2616], ["As", "3b", 0, 0, 0.5], ["Cl", "18f", 0.0476, 0.2807, 0.5868]], "relaxed_in": "r²SCAN+rVV10", "starting_structure": "a calculated one from the Alexandria database"}, "ground_state": {"method": "r²SCAN+rVV10", "program": "dft", "energy_above_hull_meV_per_atom": 39, "magnetic_order": "none"}, "notes_on_the_results": {"notes": ["Without the coupling, the conduction edge at the zone-boundary point k = (0.5, 0, 0.5) has three levels within 543 meV. With it, the second pair of levels there lies 304 meV higher than the first, and the third 615 meV higher. The closest fit to one threefold level has a split-off energy of 278 meV. That doesn't count as a value, since levels so far apart may be unrelated, and fit by chance.", "Without the coupling, the valence edge isn't a threefold level that lies clear of the other bands, so it gets no split-off energy."]}, "run_times": {"this_property": ["r²SCAN single point, 2 runs (10 atoms): 6 s (50 k-points) and 13 s (162 k-points) on 4 vCPUs (Intel Xeon).", "r²SCAN single point with band energies, 2 runs (10 atoms, 50 k-points): 13 s (bands at 47 k-points) and 14 s (bands at 40 k-points) on 4 vCPUs (Intel Xeon).", "r²SCAN+SOC single point with band energies (10 atoms, 50 k-points, with a search for the band edges over many further k-points): 4 s on 16 vCPUs (AMD EPYC).", "Together these used 4.1 vCPU-minutes."]}}